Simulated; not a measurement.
{"formula": "CuCl", "space_group": "F-43m", "property": "the elastic constants, and the bulk, shear and Young's moduli", "method": {"name": "small strains, starting from the crystal as relaxed in RPBE", "program": "our DFT code", "run_in": "RPBE", "as_run": ["Our DFT code strained the relaxed crystal, in RPBE."], "in_general": "The cell is strained slightly along each independent direction, its atoms are relaxed, and the elastic constants are read from the stresses, in the ground state's own method and magnetic order. The moduli are Hill's means for a dense polycrystal at 0 K. They say how a perfect crystal gives at first, and nothing of when it yields or breaks. Our DFT code, VASP or ABINIT gives the forces and stresses, and our own scripts fit the constants to them. Outside our DFT code they also relax the atoms, and they correct VASP's stress for its cutoff."}, "notes": ["Our DFT code strained the relaxed crystal, in RPBE."], "values": {"bulk_modulus_in_GPa": 38, "shear_modulus_in_GPa": 11, "Young's_modulus_in_GPa": 31}, "structure": {"cell": {"a": 5.542}, "sites": [["Cu", "4a", 0, 0, 0], ["Cl", "4c", 0.25, 0.25, 0.25]], "relaxed_in": "RPBE", "starting_structure": "a measured one from the Crystallography Open Database"}, "notes_on_the_results": {"notes": ["Elastic constants in GPa (atoms relaxed under strains of about 1%): C₁₁ = 45.9, C₁₂ = 33.4, C₄₄ = 16.6.", "A polycrystal, by Hill's mean: bulk modulus 37.6 GPa, shear modulus 11.2 GPa, Young's modulus 30.7 GPa, Poisson's ratio 0.36."]}, "run_times": {"this_calculation": ["Our DFT code, RPBE relaxation in a fixed cell for the elastic constants, 2 runs (2 atoms, 11×11×11 k-mesh, 3 steps): 10 to 11 s each on 4 vCPUs (Intel Xeon)."]}}